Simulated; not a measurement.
{"step": "Ta((CH3)3CN)(N(CH3)2)* → Ta(N(CH3)2)* + (CH3)3CN*", "face": "TaSi₂(10-12)", "about": "Part of a network of reactions for the thermal atomic layer deposition of TaSi2 on itself. The slab was cut from the crystal at rev-vdW-DF2's lattice (a = 4.800, c = 6.586 Å), and is 7.6 Å thick, with its lowest 52% of atoms held and Si outermost. In rev-vdW-DF2 it had the lowest surface energy of 24 endings of 6 low-index faces that aren't polar, each in its smallest cell, at chemical potentials midway between those of the film's equilibria with its two neighbouring solids. In rev-vdW-DF2's tests of this slab with Cl, CO and an adatom, a finer k-mesh than the energies' moved an energy of adsorption by up to 0.009 eV (0.6%), a wider cell (where the site was the same) by 0.01 eV (0.7%), and more held layers by 0.06 eV (3.8%), where the percentages are of those energies' mean size.", "method": "Plane-wave PAW DFT in our DFT code. rev-vdW-DF2 made the structures and vibrations, from starts that learned potentials proposed, and r²SCAN+rVV10, optB88-vdW and RPBE are single points on those structures. optB88-vdW is close kin to rev-vdW-DF2, so their agreement shows little, and RPBE has no dispersion, so it binds large fragments too weakly. A star marks what is adsorbed. Each fragment is alone in its cell on a clean face, where a film that grows is crowded and rough. Energies are electronic, with no zero-point energy unless they say so. The slab is Ta27Si60, with its lowest 45 atoms held, in a cell of 1.53 nm² by 25 Å, with a dipole correction. Its k-mesh is 2×2 shifted for structures and 3×3 shifted for energies, which are extrapolated from a Gaussian smearing of 0.2 eV. Each energy had a search for lower electronic states. rev-vdW-DF2's also tested for a magnet, and the other methods have spin only where it found one. Wavenumbers are with the slab held still, so by the reduced mass the stretch of a bond to one of its atoms is too low, by up to about half where that atom is much the lighter. Reactants and products are each at their lowest found, and apart, from runs that aren't among those timed here. Atoms count as bonded within 1.22 times the sum of their covalent radii plus 0.1 Å, and hollows of different stacking aren't told apart.", "search": "The learned potential PET-MAD began 18 scans and 40 guesses with the bonds half made, and refined the lowest, which it also tried at 24 other places. Another learned potential climbed from 32 copies of the lowest tops. DFT tried 4 of the lowest paths, and a lower one may exist. Moves between sites and conformers are taken to be faster than the step. One calculator jumped between all these structures, which is the likely cause of any warning on its trajectory's energy.", "known_errors": ["Against 15 barriers of small molecules on Ru, Rh, Ir and NiAl, derived from measurements (three are those of functionals that match molecular beams, one of them RPBE), the mean absolute error was 0.41 eV (46% of the mean size) in rev-vdW-DF2, 0.50 (55%) in r²SCAN+rVV10, 0.35 (39%) in optB88-vdW and 0.16 (18%) in RPBE. On average rev-vdW-DF2 put the 7 from the gas 0.56 eV (77%) too low, the 5 splittings on the surface 0.29 eV (31%) too low and the 3 recombinations 0.28 eV (22%) too high. In rev-vdW-DF2, 29 differences between them of over 0.2 eV (0.87 on average) were 58% off, and 86% had the right sign. So rev-vdW-DF2 missed our pass mark (0.2 eV and 25%, with differences under 50% off and 85% right in sign). RPBE met it. Trends between faces are barely tested. No measured case had a halogen, a precursor or a large ligand, or was on Mo or a silicide.", "In all 26 whole reactions that were checked against tabulated enthalpies (of metal halides, carbonyls and RuO₄), all four methods put the way from the gaseous precursor to the film too far uphill, by a mean 1.6 to 1.9 eV a molecule (47% to 57% of the mean size). Their spread doesn't show this error, and how it's shared among the steps is unknown.", "A random 162 steps were searched again on PET-MAD alone, about three times as hard and from another seed. In rev-vdW-DF2 its top was over 0.1 eV lower (about 14% of a typical barrier) in 24, and that much higher in 11. Only 10 of the lower ones were converged saddles that lead to the products, and those were at most 0.5 eV lower.", "As a test of the program alone, VASP made r²SCAN+rVV10 single points on the same structures for 1099 steps of smaller fragments without spin. Its barriers differed from our DFT code's by a mean 0.004 eV (0.6% of their mean size), and by at most 0.03."], "outcome": "The top is a saddle that was converged on DFT's forces, with a negative curvature along its mode. DFT relaxations from its two sides gave the structures before and after it. Those could stop at 0.05 eV/Å, so either may be a shelf and no true minimum.", "top_above_the_reactants_eV": {"rev-vdW-DF2": 1.56, "r²SCAN+rVV10": 1.71, "optB88-vdW": 1.56, "RPBE": 1.48, "range": "0.23 eV, 15% of their mean size (0.15 eV without RPBE)"}, "reaction_energy_eV": {"rev-vdW-DF2": 0.42, "r²SCAN+rVV10": 0.43, "optB88-vdW": 0.46, "RPBE": 0.34, "range": "0.12 eV, 29% of their mean size (0.04 eV without RPBE)", "signs": "agree"}, "rates": {"about": "By transition-state theory, at kT/h over the highest in free energy of the top and the two sides, with no tunnelling, diffusion or count of equivalent paths. Where two fragments meet, a constant is per site, and is to be multiplied by both coverages. The adsorbate's atoms vibrate harmonically on a rigid slab, with imaginary modes and those under 50 cm⁻¹ raised to that, which understates the entropy of what is loosely bound.", "°C": [200, 300, 400], "forward": {"rev-vdW-DF2_zero_point_change_to_the_top_eV": -0.03, "rev-vdW-DF2_prefactor_over_the_top_at_300_°C_per_s": "8.0e+12", "log10_rate_constant_per_s": {"rev-vdW-DF2": [-3.4, -0.5, 1.5], "r²SCAN+rVV10": [-5.0, -1.8, 0.4], "optB88-vdW": [-3.5, -0.6, 1.4], "RPBE": [-2.6, 0.1, 2.1], "range": [2.4, 1.9, 1.7], "range_without_RPBE": [1.6, 1.3, 1.1]}}, "backward": {"rev-vdW-DF2_zero_point_change_to_the_top_eV": -0.01, "rev-vdW-DF2_prefactor_over_the_top_at_300_°C_per_s": "1.8e+12", "log10_rate_constant_per_s": {"rev-vdW-DF2": [0.3, 2.4, 3.9], "r²SCAN+rVV10": [-1.2, 1.2, 2.8], "optB88-vdW": [0.6, 2.6, 4.1], "RPBE": [0.2, 2.3, 3.8], "range": [1.8, 1.4, 1.3], "range_without_RPBE": [1.8, 1.4, 1.3]}}}, "in_rev-vdW-DF2": {"apart": {"Ta((CH3)3CN)(N(CH3)2)*": "Ta to 5 Si and 2 Ta; N to 1 Si and 1 Ta", "Ta(N(CH3)2)*": "Ta to 5 Si and 2 Ta", "(CH3)3CN*": "N to 1 Si and 2 Ta"}, "along_the_path": {"before": {"eV_against_the_top_on_the_structures_mesh": -0.88, "parting_Ta1–N15_Å": 2.1, "bonded": "Ta to 5 Si and 2 Ta; N to 1 Si and 1 Ta"}, "top": {"eV_against_the_top_on_the_structures_mesh": 0.0, "parting_Ta1–N15_Å": 3.22, "bonded": "Ta to 5 Si and 2 Ta; N to 1 Si and 2 Ta"}, "after": {"eV_against_the_top_on_the_structures_mesh": -0.44, "parting_Ta1–N15_Å": 3.69, "bonded": "Ta to 5 Si and 2 Ta; N to 1 Si and 2 Ta"}}, "at_the_top": {"bonds_to_the_slab_Å": {"Ta1–Si(s)": [2.56, 2.58, 2.66, 2.74, 2.77], "Ta1–Ta(s)": [3.16, 3.26], "N15–Si(s)": [1.78], "N15–Ta(s)": [2.22, 2.39]}, "own_bonds_Å": {"C2–C6": 1.53, "C6–C7": 1.54, "C6–C11": 1.53, "C6–N15": 1.54, "Ta1–N20": 2.01, "C16–N20": 1.46, "N20–C21": 1.46}, "bader_charge_e": -0.61, "bader_charges_e": {"Ta1": 1.14, "C2": 0.01, "C6": 0.3, "C7": -0.01, "C11": 0.01, "N15": -1.59, "C16": 0.32, "N20": -1.13, "C21": 0.34}, "work_function_eV": {"clean": 4.94, "with_it": 3.95}, "d_band_centre_of_the_bonded_atoms_when_clean_eV": 0.62, "largest_move_of_a_slab_atom_Å": 0.46, "wavenumbers_cm-1": "37i 43 52 66 85 94 108 111 135 157 168 205 211 227 232 276 291 293 332 339 347 384 450 485 526 575 750 826 897 901 926 933 1004 1010 1031 1053 1108 1123 1132 1202 1207 1228 1338 1338 1367 1384 1407 1411 1416 1416 1418 1430 1432 1437 1443 1447 1452 2872 2876 2915 2917 2922 2924 2929 2985 2989 2992 2996 3001 3004 3006 3008", "structure_Å": "Ta1 0.00 0.00 0.90; C2 -3.18 -0.43 2.86; H3 -3.44 -0.39 3.93; H4 -3.76 -1.23 2.39; H5 -2.11 -0.67 2.78; C6 -3.48 0.93 2.22; C7 -2.69 2.02 2.95; H8 -1.60 1.80 2.95; H9 -3.02 2.08 3.99; H10 -2.84 3.01 2.49; C11 -4.97 1.23 2.38; H12 -5.21 1.27 3.46; H13 -5.59 0.44 1.93; H14 -5.24 2.20 1.94; N15 -3.09 0.88 0.73; C16 1.17 0.52 3.63; H17 0.60 0.73 4.56; H18 1.29 1.47 3.09; H19 2.17 0.15 3.91; N20 0.46 -0.46 2.80; C21 0.27 -1.71 3.52; H22 -0.30 -1.55 4.45; H23 1.25 -2.15 3.79; H24 -0.27 -2.44 2.90; Si(s) -0.33 0.12 -1.65; Ta(s) 0.49 2.64 -0.77; Ta(s) -2.74 -0.81 -0.67; Si(s) 1.57 -1.48 -0.64; Si(s) 2.24 0.86 0.00; Si(s) -0.84 -2.44 -0.02; Si(s) -1.80 1.97 0.15; Ta(s) -4.12 1.99 -1.12"}}, "run_times": ["a search for a fragment's poses with the learned potential PET-MAD (111 atoms): 1,421 s on 16 vCPUs (Intel Xeon).", "a search for a step's saddles with the learned potential PET-MAD (111 atoms): 1,453 s on 16 vCPUs (AMD EPYC).", "rev-vdW-DF2 search for a saddle and its ends in our DFT code, with the learned potential PET-MAD choosing the steps, 2 runs (111 atoms): 966 to 1,129 s each on 16 vCPUs (AMD EPYC).", "rev-vdW-DF2 relaxation of a slab in our DFT code (87 atoms): 36 s on 16 vCPUs (AMD EPYC).", "rev-vdW-DF2 single point on a slab in our DFT code, with a search for lower electronic states, 3 runs (87 to 111 atoms): 24 to 583 s each on 16 vCPUs (AMD EPYC, Intel Xeon).", "r²SCAN+rVV10 single point on a slab in our DFT code, with a search for lower electronic states, 2 runs (87 to 111 atoms): 135 to 201 s each on 16 vCPUs (AMD EPYC).", "optB88-vdW single point on a slab in our DFT code, with a search for lower electronic states, 2 runs (87 to 111 atoms): 43 to 108 s each on 16 vCPUs (AMD EPYC, Intel Xeon).", "RPBE single point on a slab in our DFT code, with a search for lower electronic states, 2 runs (87 to 111 atoms): 48 to 55 s each on 16 vCPUs (AMD EPYC).", "searches for saddles and their ends with a learned potential, and not DFT (111 atoms): 22 s on one shared H100.", "rev-vdW-DF2 force constants of an adsorbate by finite differences in our DFT code, 4 runs (111 atoms): 845 to 1,785 s each on 16 vCPUs (AMD EPYC, Intel Xeon)."]}